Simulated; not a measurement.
{"formula": "C11H15ClN4O", "space_group": "P-1", "property": "electric field gradients and quadrupole couplings", "method": {"name": "r²SCAN+rVV10", "program": "dft", "known_error": "In our tests on 74 crystals, 83 quadrupole couplings of various elements lay typically 10% from the measured ones, and within 25% four times in five, though small ones can be far off."}, "notes": ["The gradients are for atoms at rest. Vzz is the tensor's principal value of largest size. A coupling is the size of eQVzz/h, for the isotope's tabulated quadrupole moment Q (Stone, IAEA, INDC(NDS)-0833, 2021). A site's number counts its element's sites in the structure's order.", "Our tests had no ²H, and no ¹⁴N in a molecule. Where water or a CH₃, NH₃ or NH₄ group turns, a measured coupling is an average, and can be far smaller.", "The remaining notes are on the crystal's structure and ground state.", "In a crystal of molecules, the gap in r²SCAN+rVV10 was typically 35 to 45% narrower than by G₀W₀ in our tests."], "caution": "The crystal's structure or ground state is in some doubt; see the notes after the results.", "values": {"sites": {"C1": {"Vzz_1e21_V_per_m2": -0.52, "asymmetry": 0.58}, "C2": {"Vzz_1e21_V_per_m2": -0.46, "asymmetry": 0.37}, "C3": {"Vzz_1e21_V_per_m2": -0.38, "asymmetry": 0.46}, "C4": {"Vzz_1e21_V_per_m2": 4.39, "asymmetry": 0.26}, "C5": {"Vzz_1e21_V_per_m2": 2.66, "asymmetry": 0.34}, "C6": {"Vzz_1e21_V_per_m2": 3.04, "asymmetry": 0.14}, "C7": {"Vzz_1e21_V_per_m2": 0.43, "asymmetry": 0.67}, "C8": {"Vzz_1e21_V_per_m2": 2.94, "asymmetry": 0.27}, "C9": {"Vzz_1e21_V_per_m2": -0.71, "asymmetry": 0.67}, "C10": {"Vzz_1e21_V_per_m2": -0.31, "asymmetry": 0.45}, "C11": {"Vzz_1e21_V_per_m2": -3.5, "asymmetry": 0.01}, "H1": {"Vzz_1e21_V_per_m2": 2.95, "asymmetry": 0.21, "isotope": "2H", "quadrupole_coupling_size_MHz": 0.204, "highest_NQR_line_MHz": 0.163}, "H2": {"Vzz_1e21_V_per_m2": 2.71, "asymmetry": 0.02, "isotope": "2H", "quadrupole_coupling_size_MHz": 0.187, "highest_NQR_line_MHz": 0.141}, "H3": {"Vzz_1e21_V_per_m2": 2.74, "asymmetry": 0.03, "isotope": "2H", "quadrupole_coupling_size_MHz": 0.189, "highest_NQR_line_MHz": 0.143}, "H4": {"Vzz_1e21_V_per_m2": 3.83, "asymmetry": 0.15, "isotope": "2H", "quadrupole_coupling_size_MHz": 0.265, "highest_NQR_line_MHz": 0.209}, "H5": {"Vzz_1e21_V_per_m2": 2.72, "asymmetry": 0.01, "isotope": "2H", "quadrupole_coupling_size_MHz": 0.188, "highest_NQR_line_MHz": 0.141}, "H6": {"Vzz_1e21_V_per_m2": 2.7, "asymmetry": 0.05, "isotope": "2H", "quadrupole_coupling_size_MHz": 0.187, "highest_NQR_line_MHz": 0.142}, "H7": {"Vzz_1e21_V_per_m2": 2.78, "asymmetry": 0.02, "isotope": "2H", "quadrupole_coupling_size_MHz": 0.192, "highest_NQR_line_MHz": 0.145}, "H8": {"Vzz_1e21_V_per_m2": 3.1, "asymmetry": 0.19, "isotope": "2H", "quadrupole_coupling_size_MHz": 0.214, "highest_NQR_line_MHz": 0.171}, "H9": {"Vzz_1e21_V_per_m2": 2.5, "asymmetry": 0.06, "isotope": "2H", "quadrupole_coupling_size_MHz": 0.173, "highest_NQR_line_MHz": 0.132}, "H10": {"Vzz_1e21_V_per_m2": 2.74, "asymmetry": 0.01, "isotope": "2H", "quadrupole_coupling_size_MHz": 0.19, "highest_NQR_line_MHz": 0.143}, "H11": {"Vzz_1e21_V_per_m2": 2.66, "asymmetry": 0.02, "isotope": "2H", "quadrupole_coupling_size_MHz": 0.184, "highest_NQR_line_MHz": 0.139}, "H12": {"Vzz_1e21_V_per_m2": 2.65, "asymmetry": 0.05, "isotope": "2H", "quadrupole_coupling_size_MHz": 0.183, "highest_NQR_line_MHz": 0.14}, "H13": {"Vzz_1e21_V_per_m2": 2.73, "asymmetry": 0.03, "isotope": "2H", "quadrupole_coupling_size_MHz": 0.189, "highest_NQR_line_MHz": 0.143}, "H14": {"Vzz_1e21_V_per_m2": 2.77, "asymmetry": 0.02, "isotope": "2H", "quadrupole_coupling_size_MHz": 0.191, "highest_NQR_line_MHz": 0.144}, "H15": {"Vzz_1e21_V_per_m2": 2.68, "asymmetry": 0.01, "isotope": "2H", "quadrupole_coupling_size_MHz": 0.185, "highest_NQR_line_MHz": 0.139}, "O": {"Vzz_1e21_V_per_m2": -16.9, "asymmetry": 0.1, "isotope": "17O", "quadrupole_coupling_size_MHz": 10.5, "highest_NQR_line_MHz": 3.14}, "N1": {"Vzz_1e21_V_per_m2": -7.16, "asymmetry": 0.34, "isotope": "14N", "quadrupole_coupling_size_MHz": 3.54, "highest_NQR_line_MHz": 2.96}, "N2": {"Vzz_1e21_V_per_m2": -6.56, "asymmetry": 0.45, "isotope": "14N", "quadrupole_coupling_size_MHz": 3.24, "highest_NQR_line_MHz": 2.8}, "N3": {"Vzz_1e21_V_per_m2": -6.39, "asymmetry": 0.65, "isotope": "14N", "quadrupole_coupling_size_MHz": 3.16, "highest_NQR_line_MHz": 2.88}, "N4": {"Vzz_1e21_V_per_m2": -6.83, "asymmetry": 0.65, "isotope": "14N", "quadrupole_coupling_size_MHz": 3.37, "highest_NQR_line_MHz": 3.08}, "Cl": {"Vzz_1e21_V_per_m2": 34.1, "asymmetry": 0.17, "Vzz_axis": "towards a neighbouring C", "isotope": "35Cl", "quadrupole_coupling_size_MHz": 67.4, "highest_NQR_line_MHz": 33.8}}}, "structure": {"cell": {"a": 5.782, "b": 10.881, "c": 10.066, "alpha": 106.25, "beta": 101.37, "gamma": 97.21}, "sites": [["C", "2i", -0.0388, 0.4068, 0.1313], ["C", "2i", -0.0473, 0.2954, -0.0022], ["C", "2i", 0.1171, 0.2033, 0.0324], ["C", "2i", 0.1848, 0.7572, 0.5995], ["C", "2i", 0.275, 0.1803, 0.6034], ["C", "2i", 0.2176, 0.481, 0.2036], ["C", "2i", 0.3735, 0.7778, 0.5304], ["C", "2i", 0.3848, 0.689, 0.3955], ["C", "2i", 0.3825, 0.3884, 0.2369], ["C", "2i", 0.3737, 0.2789, 0.1015], ["C", "2i", 0.4356, 0.1157, 0.4139], ["H", "2i", 0.0277, 0.9298, 0.3813], ["H", "2i", 0.1079, 0.6329, 0.7926], ["H", "2i", 0.1541, 0.5261, 0.8937], ["H", "2i", 0.0969, 0.217, 0.7589], ["H", "2i", 0.0523, 0.158, 0.1063], ["H", "2i", 0.0104, 0.3371, 0.9194], ["H", "2i", 0.2326, 0.7563, 0.0513], ["H", "2i", 0.0937, 0.5664, 0.3905], ["H", "2i", 0.1937, 0.8348, 0.6994], ["H", "2i", 0.1115, 0.1234, 0.9366], ["H", "2i", 0.3201, 0.3476, 0.3143], ["H", "2i", 0.2875, 0.5296, 0.134], ["H", "2i", 0.4349, 0.5558, 0.7128], ["H", "2i", 0.5068, 0.7866, 0.8748], ["H", "2i", 0.5602, 0.6796, 0.9749], ["O", "2i", 0.0182, 0.6618, 0.5556], ["N", "2i", 0.1008, 0.1533, 0.6657], ["N", "2i", 0.2151, 0.5821, 0.333], ["N", "2i", 0.2626, 0.0913, 0.4743], ["N", "2i", 0.4409, 0.2882, 0.6692], ["Cl", "2i", 0.4108, 1.0014, 0.248]], "relaxed_in": "r²SCAN+rVV10", "starting_structure": "a measured one from the Crystallography Open Database"}, "ground_state": {"method": "r²SCAN+rVV10", "program": "dft", "energy_above_hull_meV_per_atom": 182, "magnetic_order": "none"}, "notes_on_the_results": {"notes": ["By Löwdin's projections, Cl's p orbital along the axis of Vzz holds 1.28 electrons, and the two across it 1.93 each on average. These counts move charge from anions to cations, so they compare only between sites with like neighbours, and to about 0.03 electron. In our tests such counts followed large changes of a gradient, but not always those of about 10%.", "The remaining notes are on the crystal's structure and ground state.", "The crystal's relaxation moved far from the starting structure.", "Its cell's c ends 7% shorter than in the measured structure from which it began. The calculation leaves out thermal and zero-point expansion."]}, "run_times": {"this_property": ["r²SCAN+rVV10 single point with electric field gradients (64 atoms, 72 k-points): 45 s on 16 vCPUs (Intel Xeon).", "r²SCAN+rVV10 single point (64 atoms, 72 k-points): 46 s on 16 vCPUs (Intel Xeon).", "Together these used 24 vCPU-minutes."]}}